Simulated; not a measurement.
{"formula": "La2IrPtC", "space_group": "P4/mmm", "property": "relaxed structure and formation energy", "method": {"name": "r²SCAN", "program": "our DFT code", "known_error": "On alloys and other crystals with few anions or none in our tests, it missed measured formation enthalpies by 0.05 eV per atom and volumes by 1.5% on average. Its competing phases and elements may have used any of our builds. Put on one zero, their energies agreed within 0.13 meV per atom in nine of ten, but about one magnetic run in fifty ended in another state."}, "notes": ["A learned potential took the relaxation's first steps, and DFT finished it. No distortion of lower symmetry was looked for, except any that an order of spins or orbitals brings, so the crystal may be unstable against one.", "The values with spin–orbit coupling rest on a further run, with no atom moved. All the others leave it out. In our tests on six compounds, our DFT code and VASP differed by 0.01 eV per atom on average in the coupling's effect on the formation energy.", "The hull is built from a list of measured and predicted phases of these elements, in the same method. Most of those were relaxed by a learned potential and then loosely by DFT, which in a few left the potential's cell as it was.", "In our tests the cohesive energies of 22 transition metals missed by 0.4 eV per atom on average, and a compound carries its elements' errors in proportion.", "The states at the Fermi level are averaged over about 0.1 eV.", "Our list of phases has no other structure of this formula, so none was compared."], "structure": {"cell": {"a": 5.325, "c": 3.824}, "sites": [["La", "2e", 0, 0.5, 0.5], ["Ir", "1a", 0, 0, 0], ["Pt", "1c", 0.5, 0.5, 0], ["C", "1b", 0, 0, 0.5]], "relaxed_in": "r²SCAN", "before_relaxation": {"source": "a calculated one from the Alexandria database", "space_group": "P4/mmm", "cell": {"a": 5.326, "c": 3.851}, "sites": [["La", "2e", 0, 0.5, 0.5], ["Ir", "1a", 0, 0, 0], ["Pt", "1c", 0.5, 0.5, 0], ["C", "1b", 0, 0, 0.5]]}}, "values": {"formation_energy_eV_per_atom": -0.771, "energy_above_hull_meV_per_atom": 75, "cohesive_energy_eV_per_atom": 6.43, "band_gap_eV": 0.0, "states_at_fermi_level_per_eV_per_atom": 0.39, "unenhanced_sommerfeld_coefficient_mJ_per_K2_per_mol_of_atoms": 0.93, "density_g_per_cm3": 10.37, "volume_Å3_per_atom": 21.69, "magnetic_order": "none", "formation_energy_with_spin_orbit_eV_per_atom": -0.748, "band_gap_with_spin_orbit_eV": 0.0, "states_at_fermi_level_with_spin_orbit_per_eV_per_atom": 0.4, "dimensions_of_bonding": 3, "is_polar": false, "nearest_neighbours_Å": {"Ir–C": 1.91, "La–C": 2.66, "La–Pt": 3.28}, "neighbours": {"La": "2 C at 2.66 Å (180° apart), 4 Ir at 3.28 Å, 4 Pt at 3.28 Å and 6 La (4 at 3.77 and 2 at 3.82 Å)", "Ir": "2 C at 1.91 Å (180° apart) and 8 La at 3.28 Å", "Pt": "8 La at 3.28 Å", "C": "2 Ir at 1.91 Å (180° apart) and 4 La at 2.66 Å [CIr₂La₄ octahedron]"}, "shortest_distances_of_other_pairs_Å": {"Ir–Pt": 3.77, "Ir–Ir": 3.82, "Pt–Pt": 3.82}, "lowest_mixture_of_other_formulas": [{"formula": "LaIrC", "space_group": "P4_2/mmc", "share_of_atoms": 0.6, "formation_energy_eV_per_atom": -0.562, "structure_is_from": "our own calculations"}, {"formula": "LaPt", "space_group": "Cmcm", "share_of_atoms": 0.4, "formation_energy_eV_per_atom": -1.273, "structure_is_from": "the Materials Project"}], "energy_above_that_mixture_meV_per_atom": 75}, "notes_on_the_results": {"notes": ["The formation energy is relative to double hcp La, fcc Ir, fcc Pt and graphite.", "No lower state came from starting with parallel spins."]}, "run_times": {"relaxation_and_ground_state": ["The learned potential PET-MAD, first guess at the structure, which DFT may not use (5 atoms): 14 s on 4 vCPUs (Intel Xeon).", "Our DFT code, r²SCAN single point, 5 runs (5 atoms): from 3 s (300 k-points, light settings) to 5 s (784 k-points) on 4 vCPUs (AMD EPYC), summing to 21 s.", "Our DFT code, r²SCAN relaxation, 2 runs (5 atoms, 4 steps): 6 s (350 k-points) and 8 s (784 k-points) on 4 vCPUs (AMD EPYC).", "Our DFT code, r²SCAN single point with band energies (5 atoms, 432 k-points, bands at 213 k-points): 8 s on 4 vCPUs (AMD EPYC).", "Our DFT code, r²SCAN single point with density of states (5 atoms, 250 k-points, 2,000-point k-mesh for the density of states): 8 s on 4 vCPUs (AMD EPYC).", "Our DFT code, r²SCAN+SOC single point with density of states (5 atoms, 250 k-points, 2,000-point k-mesh for the density of states): 22 s on 16 vCPUs (Intel Xeon).", "Together these used 10 vCPU-minutes."]}}